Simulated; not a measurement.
{"formula": "SmAsO4", "space_group": "I4_1/amd", "property": "effective masses", "method": {"name": "r²SCAN without spin–orbit coupling or phonons, as the bare bands' conductivity masses, averaged over each edge's carriers at 300 K", "program": "Our DFT code and BoltzTraP2 26.3.1"}, "notes": ["A carrier's mass is the harmonic mean over directions.", "The distance to the next band is the least at one k-point, among the states within 0.1 eV of the edge.", "Real 4f levels, which are left out, can lie within the gap, and then take the place of a band edge.", "The remaining notes are on the crystal's structure and ground state.", "Sm is calculated as trivalent, with its 4f electrons held in the core, so their moment and levels are left out. Its PAW file is pslibrary's, regenerated with an added f projector that was set by agreement with VASP.", "The gap in r²SCAN is usually too narrow, but the 4f levels that are left out, above all Pr's and Tb's, can really lie inside a wide gap, and make the real one narrower still."], "caution": "Some of these results are doubtful; see the notes after them.", "values": {"electron_mass_mₑ": 0.48, "electron_masses_by_direction_mₑ": {"in the ab plane": 0.48, "along c": 0.48}, "electron_density_of_states_mass_mₑ": 0.47, "effective_density_of_conduction_states_at_300_K_per_cm3": 8.1e+18, "conduction_bottom_at": "Γ", "distance_to_the_next_conduction_band_eV": 1.76, "hole_mass_mₑ": 3.1, "hole_masses_by_direction_mₑ": {"in the ab plane": 2.5, "along c": 5.7}, "hole_density_of_states_mass_mₑ": 7.2, "effective_density_of_valence_states_at_300_K_per_cm3": 4.9e+20, "valence_top_at": "Γ", "distance_to_the_next_valence_band_eV": 0.0}, "structure": {"origin_choice": 2, "cell": {"a": 7.204, "c": 6.389}, "sites": [["Sm", "4a", 0, 0.75, 0.125], ["As", "4b", 0, 0.25, 0.375], ["O", "16h", 0, 0.0706, 0.2048]], "relaxed_in": "r²SCAN", "starting_structure": "a calculated one from the Materials Project"}, "ground_state": {"method": "r²SCAN", "program": "our DFT code", "energy_above_hull_meV_per_atom": 0, "magnetic_order_without_4f_moments": "none"}, "notes_on_the_results": {"on_the_method": {"known_error": "We have no test on bands as narrow as its holes', whose masses depend strongly on the functional, and whose real carriers often hop as small polarons."}}, "run_times": {"this_property": ["Our DFT code, r²SCAN single point with band energies, 3 runs (12 atoms, 4×4×4 k-mesh): from 7 s (bands at 1 k-point) to 10 s (bands at 57 k-points) on 4 vCPUs (AMD EPYC), summing to 25 s.", "Our DFT code, r²SCAN single point with band energies, 4 runs (12 atoms, 4×4×4 k-mesh): from 6 s to 11 s (both of those: bands at 320 k-points) on 16 vCPUs (AMD EPYC), summing to 34 s.", "BoltzTraP2, band interpolation and Boltzmann transport (12 atoms, 8 bands, 541 irreducible k-points): 23 s on 4 vCPUs (AMD EPYC).", "Together these used 12 vCPU-minutes."]}}